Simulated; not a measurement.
{"formula": "CaAgZn11", "space_group": "C2/m", "property": "relaxed structure and formation energy", "method": {"name": "r²SCAN", "program": "dft", "known_error": "On alloys and other crystals with few anions or none in our tests, it missed measured formation enthalpies by 0.05 eV per atom and volumes by 1.5% on average. Its competing phases and elements may have used any of our builds. Put on one zero, their energies agreed within 0.13 meV per atom in nine of ten, but about one magnetic run in fifty ended in another state."}, "notes": ["A learned potential took the relaxation's first steps, and DFT finished it. No distortion of lower symmetry was looked for, except any that an order of spins or orbitals brings, so the crystal may be unstable against one.", "The hull is built from a list of measured and predicted phases of these elements, in the same method. Most of those were relaxed by a learned potential and then loosely by DFT, which in a few left the potential's cell as it was.", "In our tests the cohesive energies of 22 transition metals missed by 0.4 eV per atom on average, and a compound carries its elements' errors in proportion.", "The states at the Fermi level are averaged over about 0.1 eV.", "A label such as Zn1 counts that element's sites, in the structure's order.", "The formation energy is relative to fcc Ca, fcc Ag and hcp Zn.", "Our list of phases has no other structure of this formula, so none was compared."], "values": {"formation_energy_eV_per_atom": -0.135, "energy_above_hull_meV_per_atom": 57, "cohesive_energy_eV_per_atom": 1.76, "band_gap_eV": 0.0, "states_at_fermi_level_per_eV_per_atom": 0.34, "unenhanced_sommerfeld_coefficient_mJ_per_K2_per_mol_of_atoms": 0.8, "density_g_per_cm3": 7.04, "volume_Å3_per_atom": 15.74, "magnetic_order": "none", "dimensions_of_bonding": 3, "is_polar": false, "nearest_neighbours_Å": {"Zn–Zn": 2.55, "Ag–Zn": 2.58, "Ca–Zn": 3.17}, "neighbours": {"Ca": "18 Zn at 3.17 to 3.42 Å and 2 Ag at 3.38 Å", "Ag": "10 Zn (2 at 2.58, 4 at 2.63 and 4 at 2.78 Å) and 2 Ca at 3.38 Å [icosahedron]", "Zn1": "2 Ag at 2.58 Å, 8 Zn (4 at 2.59 and 4 at 2.75 Å) and 2 Ca at 3.39 Å [icosahedron]", "Zn2": "10 Zn at 2.55 to 2.74 Å and 2 Ca at 3.42 Å [icosahedron]", "Zn3": "9 Zn at 2.55 to 2.91 Å, 1 Ag at 2.63 Å and 2 Ca at 3.23 and 3.27 Å [distorted icosahedron]", "Zn4": "12 Zn at 2.57 to 3.21 Å, 1 Ag at 2.78 Å and 1 Ca at 3.17 Å"}, "lowest_mixture_of_other_formulas": [{"formula": "Ca4Zn51", "space_group": "R-3", "share_of_atoms": 0.834, "formation_energy_eV_per_atom": -0.196, "structure_is_from": "the Materials Project"}, {"formula": "CaAg8Zn4", "space_group": "I4/mmm", "share_of_atoms": 0.113, "formation_energy_eV_per_atom": -0.14, "structure_is_from": "OQMD"}, {"formula": "CaAgZn5", "space_group": "Pnma", "share_of_atoms": 0.053, "formation_energy_eV_per_atom": -0.245, "structure_is_by_analogy": true}], "energy_above_that_mixture_meV_per_atom": 57}, "structure": {"cell": {"a": 5.166, "b": 12.65, "c": 6.761, "beta": 112.12}, "sites": [["Ca", "2a", 0, 0, 0], ["Ag", "2c", 0, 0, 0.5], ["Zn", "2d", 0, 0.5, 0.5], ["Zn", "4e", 0.25, 0.25, 0], ["Zn", "8j", 0.1027, 0.3876, 0.2184], ["Zn", "8j", 0.1836, 0.179, 0.354]], "relaxed_in": "r²SCAN", "before_relaxation": {"source": "a calculated one from the Alexandria database", "space_group": "C2/m", "cell": {"a": 5.323, "b": 12.737, "c": 6.846, "beta": 112.24}, "sites": [["Ca", "2a", 0, 0, 0], ["Ag", "2c", 0, 0, 0.5], ["Zn", "2d", 0, 0.5, 0.5], ["Zn", "4e", 0.25, 0.25, 0], ["Zn", "8j", 0.1013, 0.389, 0.216], ["Zn", "8j", 0.1832, 0.1788, 0.3524]]}}, "notes_on_the_results": {"notes": ["No lower state came from starting with parallel spins."]}, "run_times": {"relaxation_and_ground_state": ["The learned potential PET-MAD, first guess at the structure, which DFT may not use (13 atoms): 9 s on 4 vCPUs (AMD EPYC).", "r²SCAN single point, 2 runs (13 atoms): 16 s (48 k-points, spin-polarised) and 21 s (192 k-points, light settings) on 4 vCPUs (AMD EPYC).", "r²SCAN single point, 3 runs (13 atoms): from 12 s (192 k-points, spin-polarised, light settings) to 19 s (450 k-points) on 16 vCPUs (AMD EPYC), summing to 44 s.", "r²SCAN relaxation, 2 runs (13 atoms): 21 s (450 k-points, 4 steps) and 22 s (240 k-points, 6 steps) on 16 vCPUs (AMD EPYC).", "r²SCAN single point with band energies (13 atoms, 240 k-points, bands at 338 k-points): 18 s on 16 vCPUs (AMD EPYC).", "Together these used 31 vCPU-minutes."]}}